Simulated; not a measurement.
{"material": "amorphous AlLuO₃ on 4H-SiC", "family": "amorphous insulators on GaN and silicon carbide", "design": {"channel": "4H-SiC", "host": "Lu", "guest": "Al", "share": 0.5, "nitrogen": 0}, "what": "one periodic stack of amorphous AlLuO₃ and 4H-SiC(0001), with two interfaces", "formula": "Al21Lu21C120H24O75Si120", "method": "Quenched from the melt with the learned potential PET-MAD, and partly relaxed in r²SCAN with the channel's inner planes held. The barriers use this stack's line-up, HSE06 edges for the channel, and dielectric-dependent PBE0 edges for the vibrating glass. The channel is two mirrored halves, whose backs are capped with hydrogen and face each other across a gap.", "check_against_measurements": {"summary": "Barriers for holes were compared with 18 photoemission values from three groups, mostly of simple oxides on GaN. A change of insulator within one group's values was 0.63 eV off, against 1.03 eV for predicting no change, but among the metal oxides alone it was hardly better than predicting no change. Barriers for electrons failed the same check (1.6 eV off, no better than no change), and oxynitrides, the interface's own dipole and the other properties are unchecked.", "properties": {"barrier for holes": {"bar": "missed, with an error in a change of 0.63 eV, where 0.5 was allowed and predicting no change gives 1.03", "least_change_taken_as_resolved": "0.65 eV"}}, "failed": {"barrier for electrons": "an error in a change of 1.63 eV, against a bar of 0.50 and 1.60 for predicting no change"}}, "known_limit": "Against 12 measured cases on GaN and SiC, ten of this method's conduction edges were within about 0.8 eV, as often high as low. MgO's was about 3 eV too low, and that of an oxide of Al and Ti 1.5 eV too high. So a change in the barrier for electrons between insulators was no better than predicting none.", "caveats": ["By our own rule, a cell is partly crystallised if its cations' strongest Bragg peak is over half a perfect crystal's. Glassy ones have 0.15 to 0.4 of it, and some lie between.", "The hybrid's gaps of these glasses can miss those of real films by about 2 eV either way. Silica's is 9.9 eV against a measured 8.9 (Afanas'ev and Stesmans, 2000), and MgO's barriers on GaN are 2.3 eV for holes and 0.1 for electrons, against a measured 1.2 and 2.8 (Supardan and colleagues, 2019)."], "against_photoemission": "This very pair wasn't compared. In the check's Al₂O₃ on 4H-SiC, the insulator's conduction edge over the channel's valence edge is 0.82 eV below one group's measured value, and the barrier for holes is 0.71 eV above one group's measured value. In the check's Al₂Hf₂O₇ on 4H-SiC, the insulator's conduction edge over the channel's valence edge is 0.24 eV below one group's measured value, and the barrier for holes is 1.01 eV above one group's measured value. This design may miss by another amount.", "quench_ps": 13.8, "partly_crystallised": false, "strongest_bragg_peak_of_the_cations": 0.206, "barriers_ev": {"electrons": 0.461, "holes": 2.799}, "r2scan_gap_at_one_k_point_ev": 2.799, "largest_force_left_ev_angstrom": 0.048, "structure_from_learned_potential": {"lattice_angstrom": [[9.228, 5.328, 0.0], [-9.228, 5.328, 0.0], [0.0, 0.0, 44.576]], "sites_fractional": [["Si", 0.0027, 0.5082, 0.6165], ["Si", 0.161, 0.8417, 0.6135], ["Si", 0.9978, 0.0072, 0.6143], ["Si", 0.1684, 0.3371, 0.6151], ["Si", 0.3327, 0.677, 0.6156], ["Si", 0.3361, 0.1696, 0.6149], ["Si", 0.4978, 0.5053, 0.6152], ["Si", 0.664, 0.8371, 0.615], ["Si", 0.5006, 0.0039, 0.614], ["Si", 0.6667, 0.3408, 0.6153], ["Si", 0.8306, 0.6723, 0.6154], ["Si", 0.833, 0.171, 0.6157], ["C", 0.1655, 0.6736, 0.6012], ["C", 0.3333, 0.0024, 0.6004], ["C", 0.1673, 0.1701, 0.6009], ["C", 0.3316, 0.507, 0.6015], ["C", 0.4999, 0.837, 0.6003], ["C", 0.5, 0.3392, 0.6006], ["C", 0.6648, 0.671, 0.6011], ["C", 0.8306, 0.0046, 0.6011], ["C", 0.6678, 0.1723, 0.6012], ["C", 0.8356, 0.507, 0.6019], ["C", 0.9949, 0.8389, 0.5999], ["C", 0.9997, 0.338, 0.6021], ["Si", 0.1664, 0.6675, 0.5585], ["Si", 0.3334, 0.0004, 0.5582], ["Si", 0.1669, 0.1672, 0.5585], ["Si", 0.333, 0.5013, 0.5587], ["Si", 0.4999, 0.8335, 0.5581], ["Si", 0.5, 0.3344, 0.5585], ["Si", 0.6663, 0.6673, 0.5585], ["Si", 0.8326, 0.0007, 0.5584], ["Si", 0.6671, 0.1677, 0.5586], ["Si", 0.834, 0.5013, 0.5589], ["Si", 0.9988, 0.8341, 0.558], ["Si", 0.9996, 0.3341, 0.5589], ["C", 0.1667, 0.5, 0.5443], ["C", 0.3333, 0.8333, 0.5443], ["C", 0.1667, 1.0, 0.5443], ["C", 0.3333, 0.3333, 0.5443], ["C", 0.5, 0.6667, 0.5443], ["C", 0.5, 0.1667, 0.5443], ["C", 0.6667, 0.5, 0.5443], ["C", 0.8333, 0.8333, 0.5443], ["C", 0.6667, 1.0, 0.5443], ["C", 0.8333, 0.3333, 0.5443], ["C", 0.0, 0.6667, 0.5443], ["C", 0.0, 0.1667, 0.5443], ["Si", 0.1667, 0.5, 0.5018], ["Si", 0.3333, 0.8333, 0.5018], ["Si", 0.1667, 1.0, 0.5018], ["Si", 0.3333, 0.3333, 0.5018], ["Si", 0.5, 0.6667, 0.5018], ["Si", 0.5, 0.1667, 0.5018], ["Si", 0.6667, 0.5, 0.5018], ["Si", 0.8333, 0.8333, 0.5018], ["Si", 0.6667, 1.0, 0.5018], ["Si", 0.8333, 0.3333, 0.5018], ["Si", 0.0, 0.6667, 0.5018], ["Si", 0.0, 0.1667, 0.5018], ["C", 0.1667, 0.6667, 0.4877], ["C", 0.3333, 0.0, 0.4877], ["C", 0.1667, 0.1667, 0.4877], ["C", 0.3333, 0.5, 0.4877], ["C", 0.5, 0.8333, 0.4877], ["C", 0.5, 0.3333, 0.4877], ["C", 0.6667, 0.6667, 0.4877], ["C", 0.8333, 0.0, 0.4877], ["C", 0.6667, 0.1667, 0.4877], ["C", 0.8333, 0.5, 0.4877], ["C", 0.0, 0.8333, 0.4877], ["C", 0.0, 0.3333, 0.4877], ["Si", 0.1667, 0.6667, 0.4453], ["Si", 0.3333, 0.0, 0.4453], ["Si", 0.1667, 0.1667, 0.4453], ["Si", 0.3333, 0.5, 0.4453], ["Si", 0.5, 0.8333, 0.4453], ["Si", 0.5, 0.3333, 0.4453], ["Si", 0.6667, 0.6667, 0.4453], ["Si", 0.8333, 0.0, 0.4453], ["Si", 0.6667, 0.1667, 0.4453], ["Si", 0.8333, 0.5, 0.4453], ["Si", 0.0, 0.8333, 0.4453], ["Si", 0.0, 0.3333, 0.4453], ["C", 1.0, 0.5, 0.4313], ["C", 0.1667, 0.8333, 0.4313], ["C", 0.0, 0.0, 0.4313], ["C", 0.1667, 0.3333, 0.4313], ["C", 0.3333, 0.6667, 0.4313], ["C", 0.3333, 0.1667, 0.4313], ["C", 0.5, 0.5, 0.4313], ["C", 0.6667, 0.8333, 0.4313], ["C", 0.5, 1.0, 0.4313], ["C", 0.6667, 0.3333, 0.4313], ["C", 0.8333, 0.6667, 0.4313], ["C", 0.8333, 0.1667, 0.4313], ["Si", 1.0, 0.5, 0.3888], ["Si", 0.1667, 0.8333, 0.3888], ["Si", 0.0, 0.0, 0.3888], ["Si", 0.1667, 0.3333, 0.3888], ["Si", 0.3333, 0.6667, 0.3888], ["Si", 0.3333, 0.1667, 0.3888], ["Si", 0.5, 0.5, 0.3888], ["Si", 0.6667, 0.8333, 0.3888], ["Si", 0.5, 1.0, 0.3888], ["Si", 0.6667, 0.3333, 0.3888], ["Si", 0.8333, 0.6667, 0.3888], ["Si", 0.8333, 0.1667, 0.3888], ["C", 0.1667, 0.6667, 0.3747], ["C", 0.3333, 0.0, 0.3747], ["C", 0.1667, 0.1667, 0.3747], ["C", 0.3333, 0.5, 0.3747], ["C", 0.5, 0.8333, 0.3747], ["C", 0.5, 0.3333, 0.3747], ["C", 0.6667, 0.6667, 0.3747], ["C", 0.8333, 0.0, 0.3747], ["C", 0.6667, 0.1667, 0.3747], ["C", 0.8333, 0.5, 0.3747], ["C", 0.0, 0.8333, 0.3747], ["C", 0.0, 0.3333, 0.3747], ["H", 0.1667, 0.6667, 0.3507], ["H", 0.3333, 0.0, 0.3507], ["H", 0.1667, 0.1667, 0.3507], ["H", 0.3333, 0.5, 0.3507], ["H", 0.5, 0.8333, 0.3507], ["H", 0.5, 0.3333, 0.3507], ["H", 0.6667, 0.6667, 0.3507], ["H", 0.8333, 0.0, 0.3507], ["H", 0.6667, 0.1667, 0.3507], ["H", 0.8333, 0.5, 0.3507], ["H", 0.0, 0.8333, 0.3507], ["H", 0.0, 0.3333, 0.3507], ["Si", 0.0013, 0.5016, 0.9991], ["Si", 0.1669, 0.8353, 0.0004], ["Si", 0.9997, 0.001, 0.9984], ["Si", 0.1719, 0.3339, 0.0004], ["Si", 0.3314, 0.6666, 0.004], ["Si", 0.3325, 0.1661, 0.9998], ["Si", 0.5016, 0.5023, 0.0006], ["Si", 0.6635, 0.8302, 0.9986], ["Si", 0.4984, 0.9977, 0.001], ["Si", 0.6668, 0.3309, 0.9987], ["Si", 0.8322, 0.6665, 0.9985], ["Si", 0.833, 0.1661, 0.0005], ["C", 0.1638, 0.6678, 0.0153], ["C", 0.3329, 0.0009, 0.014], ["C", 0.1658, 0.165, 0.014], ["C", 0.3341, 0.4996, 0.0153], ["C", 0.5009, 0.8332, 0.0148], ["C", 0.5005, 0.3331, 0.0132], ["C", 0.667, 0.6672, 0.014], ["C", 0.8322, 0.9984, 0.0129], ["C", 0.667, 0.1658, 0.0145], ["C", 0.8329, 0.4991, 0.0127], ["C", 0.9997, 0.8348, 0.0131], ["C", 0.0022, 0.3337, 0.0129], ["Si", 0.1654, 0.6669, 0.0571], ["Si", 0.3331, 0.0003, 0.0566], ["Si", 0.1662, 0.1659, 0.0564], ["Si", 0.3335, 0.4995, 0.0572], ["Si", 0.501, 0.8337, 0.0569], ["Si", 0.5004, 0.3333, 0.0561], ["Si", 0.6668, 0.6669, 0.0563], ["Si", 0.833, 0.9993, 0.056], ["Si", 0.6669, 0.1668, 0.0566], ["Si", 0.8331, 0.4999, 0.0557], ["Si", 0.9998, 0.8337, 0.056], ["Si", 0.0003, 0.3335, 0.0561], ["C", 0.1667, 0.5, 0.0705], ["C", 0.3333, 0.8333, 0.0705], ["C", 0.1667, 1.0, 0.0705], ["C", 0.3333, 0.3333, 0.0705], ["C", 0.5, 0.6667, 0.0705], ["C", 0.5, 0.1667, 0.0705], ["C", 0.6667, 0.5, 0.0705], ["C", 0.8333, 0.8333, 0.0705], ["C", 0.6667, 1.0, 0.0705], ["C", 0.8333, 0.3333, 0.0705], ["C", 0.0, 0.6667, 0.0705], ["C", 0.0, 0.1667, 0.0705], ["Si", 0.1667, 0.5, 0.113], ["Si", 0.3333, 0.8333, 0.113], ["Si", 0.1667, 1.0, 0.113], ["Si", 0.3333, 0.3333, 0.113], ["Si", 0.5, 0.6667, 0.113], ["Si", 0.5, 0.1667, 0.113], ["Si", 0.6667, 0.5, 0.113], ["Si", 0.8333, 0.8333, 0.113], ["Si", 0.6667, 1.0, 0.113], ["Si", 0.8333, 0.3333, 0.113], ["Si", 0.0, 0.6667, 0.113], ["Si", 0.0, 0.1667, 0.113], ["C", 0.1667, 0.6667, 0.1271], ["C", 0.3333, 0.0, 0.1271], ["C", 0.1667, 0.1667, 0.1271], ["C", 0.3333, 0.5, 0.1271], ["C", 0.5, 0.8333, 0.1271], ["C", 0.5, 0.3333, 0.1271], ["C", 0.6667, 0.6667, 0.1271], ["C", 0.8333, 0.0, 0.1271], ["C", 0.6667, 0.1667, 0.1271], ["C", 0.8333, 0.5, 0.1271], ["C", 0.0, 0.8333, 0.1271], ["C", 0.0, 0.3333, 0.1271], ["Si", 0.1667, 0.6667, 0.1695], ["Si", 0.3333, 0.0, 0.1695], ["Si", 0.1667, 0.1667, 0.1695], ["Si", 0.3333, 0.5, 0.1695], ["Si", 0.5, 0.8333, 0.1695], ["Si", 0.5, 0.3333, 0.1695], ["Si", 0.6667, 0.6667, 0.1695], ["Si", 0.8333, 0.0, 0.1695], ["Si", 0.6667, 0.1667, 0.1695], ["Si", 0.8333, 0.5, 0.1695], ["Si", 0.0, 0.8333, 0.1695], ["Si", 0.0, 0.3333, 0.1695], ["C", 1.0, 0.5, 0.1835], ["C", 0.1667, 0.8333, 0.1835], ["C", 0.0, 0.0, 0.1835], ["C", 0.1667, 0.3333, 0.1835], ["C", 0.3333, 0.6667, 0.1835], ["C", 0.3333, 0.1667, 0.1835], ["C", 0.5, 0.5, 0.1835], ["C", 0.6667, 0.8333, 0.1835], ["C", 0.5, 1.0, 0.1835], ["C", 0.6667, 0.3333, 0.1835], ["C", 0.8333, 0.6667, 0.1835], ["C", 0.8333, 0.1667, 0.1835], ["Si", 1.0, 0.5, 0.2259], ["Si", 0.1667, 0.8333, 0.2259], ["Si", 0.0, 0.0, 0.2259], ["Si", 0.1667, 0.3333, 0.2259], ["Si", 0.3333, 0.6667, 0.2259], ["Si", 0.3333, 0.1667, 0.2259], ["Si", 0.5, 0.5, 0.2259], ["Si", 0.6667, 0.8333, 0.2259], ["Si", 0.5, 1.0, 0.2259], ["Si", 0.6667, 0.3333, 0.2259], ["Si", 0.8333, 0.6667, 0.2259], ["Si", 0.8333, 0.1667, 0.2259], ["C", 0.1667, 0.6667, 0.2401], ["C", 0.3333, 0.0, 0.2401], ["C", 0.1667, 0.1667, 0.2401], ["C", 0.3333, 0.5, 0.2401], ["C", 0.5, 0.8333, 0.2401], ["C", 0.5, 0.3333, 0.2401], ["C", 0.6667, 0.6667, 0.2401], ["C", 0.8333, 0.0, 0.2401], ["C", 0.6667, 0.1667, 0.2401], ["C", 0.8333, 0.5, 0.2401], ["C", 0.0, 0.8333, 0.2401], ["C", 0.0, 0.3333, 0.2401], ["H", 0.1667, 0.6667, 0.2641], ["H", 0.3333, 0.0, 0.2641], ["H", 0.1667, 0.1667, 0.2641], ["H", 0.3333, 0.5, 0.2641], ["H", 0.5, 0.8333, 0.2641], ["H", 0.5, 0.3333, 0.2641], ["H", 0.6667, 0.6667, 0.2641], ["H", 0.8333, 0.0, 0.2641], ["H", 0.6667, 0.1667, 0.2641], ["H", 0.8333, 0.5, 0.2641], ["H", 0.0, 0.8333, 0.2641], ["H", 0.0, 0.3333, 0.2641], ["O", 0.8039, 0.4956, 0.8937], ["O", 0.3328, 0.1259, 0.8092], ["O", 0.3213, 0.8499, 0.8228], ["Lu", 0.6944, 0.0109, 0.8088], ["Al", 0.9222, 0.6744, 0.882], ["Lu", 0.1119, 0.0188, 0.797], ["O", 0.7128, 0.6835, 0.7384], ["O", 0.5229, 0.4411, 0.8643], ["Al", 0.018, 0.5386, 0.7493], ["O", 0.0245, 0.5198, 0.6536], ["O", 0.0927, 0.6328, 0.7833], ["O", 0.9862, 0.3124, 0.8912], ["Al", 0.9085, 0.7743, 0.7327], ["Al", 0.2785, 0.4738, 0.8395], ["O", 0.9823, 0.0018, 0.8343], ["O", 0.3192, 0.6671, 0.9677], ["O", 0.8295, 0.3275, 0.7107], ["Lu", 0.6453, 0.1851, 0.6808], ["O", 0.8151, 0.4565, 0.8199], ["O", 0.3249, 0.1703, 0.9625], ["O", 0.3577, 0.9875, 0.8871], ["O", 0.6286, 0.2558, 0.8655], ["O", 0.4947, 0.5127, 0.6517], ["O", 0.2595, 0.7032, 0.9147], ["Al", 0.4964, 0.8507, 0.6744], ["O", 0.2721, 0.1339, 0.7152], ["O", 0.4615, 0.2913, 0.9124], ["Al", 0.6561, 0.1494, 0.9491], ["Al", 0.8231, 0.0052, 0.6789], ["Al", 0.8628, 0.8193, 0.8313], ["O", 0.6698, 0.3429, 0.6512], ["O", 0.9807, 0.0019, 0.6518], ["O", 0.5493, 0.1677, 0.7249], ["Lu", 0.0125, 0.2203, 0.9324], ["O", 0.191, 0.3304, 0.9635], ["O", 0.8256, 0.168, 0.9626], ["Al", 0.3419, 0.3256, 0.8869], ["Lu", 0.1709, 0.7256, 0.6826], ["Al", 0.9767, 0.8472, 0.6705], ["O", 0.3699, 0.899, 0.7027], ["O", 0.4878, 0.4994, 0.9638], ["O", 0.9969, 0.0073, 0.9608], ["Lu", 0.2605, 0.7656, 0.869], ["Lu", 0.5411, 0.932, 0.7399], ["Al", 0.0209, 0.305, 0.7969], ["O", 0.1773, 0.1683, 0.9056], ["O", 0.0156, 0.9377, 0.7537], ["O", 0.3549, 0.9577, 0.7608], ["O", 0.0234, 0.5168, 0.9625], ["O", 0.8047, 0.7226, 0.8646], ["O", 0.4633, 0.7042, 0.7036], ["O", 0.9373, 0.1527, 0.7095], ["O", 0.5115, 0.9996, 0.6506], ["Lu", 0.3544, 0.3195, 0.6802], ["Lu", 0.6418, 0.6575, 0.6878], ["O", 0.0222, 0.8169, 0.9071], ["O", 0.6572, 0.8433, 0.6529], ["Lu", 0.8792, 0.3793, 0.8593], ["O", 0.1358, 0.4613, 0.8187], ["O", 0.8907, 0.5913, 0.7427], ["O", 0.1426, 0.5694, 0.7185], ["O", 0.5489, 0.4427, 0.7051], ["Lu", 0.5669, 0.3175, 0.8176], ["Lu", 0.0203, 0.159, 0.866], ["O", 0.4298, 0.5597, 0.8164], ["Al", 0.85, 0.215, 0.7366], ["Lu", 0.1069, 0.1534, 0.7351], ["Lu", 0.4416, 0.6599, 0.9314], ["Al", 0.394, 0.0058, 0.7995], ["O", 0.3437, 0.1656, 0.6508], ["O", 0.8957, 0.2119, 0.8274], ["O", 0.3488, 0.6269, 0.8634], ["O", 0.2215, 0.3754, 0.7101], ["Lu", 0.2248, 0.0023, 0.9239], ["Lu", 0.3066, 0.6758, 0.7947], ["Lu", 0.8371, 0.8283, 0.9333], ["O", 0.8301, 0.6895, 0.6524], ["O", 0.2386, 0.3094, 0.8546], ["O", 0.839, 0.1653, 0.6541], ["Al", 0.1735, 0.6744, 0.9488], ["O", 0.1734, 0.3334, 0.6517], ["O", 0.5036, 0.0024, 0.9645], ["O", 0.0309, 0.6382, 0.8552], ["O", 0.0977, 0.2052, 0.7819], ["O", 0.1762, 0.8336, 0.9628], ["O", 0.9671, 0.7779, 0.8086], ["O", 0.6179, 0.9754, 0.8606], ["O", 0.6549, 0.8184, 0.9617], ["Al", 0.9756, 0.6212, 0.8128], ["O", 0.5259, 0.8323, 0.7818], ["O", 0.8746, 0.0247, 0.9037], ["O", 0.6997, 0.794, 0.8173], ["O", 0.3395, 0.7097, 0.6524], ["O", 0.3568, 0.5729, 0.7588], ["Al", 0.5412, 0.0765, 0.8781], ["O", 0.8293, 0.6755, 0.9626], ["Lu", 0.0321, 0.3581, 0.6821], ["Al", 0.6174, 0.386, 0.8894], ["Al", 0.3624, 0.3395, 0.944], ["O", 0.5785, 0.1249, 0.8071], ["O", 0.6205, 0.7786, 0.9015], ["Al", 0.3084, 0.5572, 0.722], ["Lu", 0.5717, 0.667, 0.8562], ["O", 0.5805, 0.4352, 0.7791], ["O", 0.0352, 0.7924, 0.703], ["O", 0.7463, 0.0768, 0.7612], ["O", 0.6637, 0.3078, 0.9622], ["O", 0.1335, 0.8488, 0.6497], ["O", 0.3463, 0.449, 0.9139], ["Al", 0.6945, 0.9651, 0.8955], ["Al", 0.3595, 0.0396, 0.7248], ["O", 0.6582, 0.9871, 0.6971], ["Lu", 0.6684, 0.4175, 0.7378], ["Lu", 0.5726, 0.6365, 0.7767], ["O", 0.9673, 0.3567, 0.7625], ["O", 0.6438, 0.088, 0.9117], ["O", 0.8508, 0.867, 0.6967]]}, "structure_after_r2scan": {"lattice_angstrom": [[9.228, 5.328, 0.0], [-9.228, 5.328, 0.0], [0.0, 0.0, 44.576]], "sites_fractional": [["Si", 0.0034, 0.5046, 0.6165], ["Si", 0.1613, 0.8386, 0.6135], ["Si", 0.9982, 0.0039, 0.6141], ["Si", 0.1694, 0.3342, 0.615], ["Si", 0.3336, 0.6742, 0.6153], ["Si", 0.3354, 0.1662, 0.6146], ["Si", 0.4983, 0.5023, 0.6151], ["Si", 0.6643, 0.834, 0.6146], ["Si", 0.5007, 0.0009, 0.614], ["Si", 0.6666, 0.3376, 0.6153], ["Si", 0.8307, 0.669, 0.615], ["Si", 0.8337, 0.1681, 0.6156], ["C", 0.166, 0.671, 0.6013], ["C", 0.3334, 0.9997, 0.6004], ["C", 0.1672, 0.1674, 0.6007], ["C", 0.3323, 0.5046, 0.6015], ["C", 0.5004, 0.8348, 0.6001], ["C", 0.5, 0.3364, 0.6006], ["C", 0.665, 0.6683, 0.6009], ["C", 0.831, 0.0019, 0.601], ["C", 0.668, 0.1697, 0.6012], ["C", 0.8358, 0.5039, 0.6019], ["C", 0.9954, 0.8362, 0.5998], ["C", 0.0005, 0.3353, 0.6021], ["Si", 0.1664, 0.6671, 0.5586], ["Si", 0.3334, 0.9998, 0.5582], ["Si", 0.1668, 0.1666, 0.5584], ["Si", 0.3331, 0.5009, 0.5588], ["Si", 0.4999, 0.8331, 0.5581], ["Si", 0.5, 0.334, 0.5586], ["Si", 0.6663, 0.6667, 0.5585], ["Si", 0.8326, 0.0002, 0.5584], ["Si", 0.6672, 0.1672, 0.5586], ["Si", 0.8341, 0.5008, 0.559], ["Si", 0.9989, 0.8337, 0.558], ["Si", 0.9998, 0.3336, 0.5589], ["C", 0.1667, 0.5, 0.5443], ["C", 0.3333, 0.8333, 0.5443], ["C", 0.1667, 1.0, 0.5443], ["C", 0.3333, 0.3333, 0.5443], ["C", 0.5, 0.6667, 0.5443], ["C", 0.5, 0.1667, 0.5443], ["C", 0.6667, 0.5, 0.5443], ["C", 0.8333, 0.8333, 0.5443], ["C", 0.6667, 1.0, 0.5443], ["C", 0.8333, 0.3333, 0.5443], ["C", 0.0, 0.6667, 0.5443], ["C", 0.0, 0.1667, 0.5443], ["Si", 0.1667, 0.5, 0.5018], ["Si", 0.3333, 0.8333, 0.5018], ["Si", 0.1667, 1.0, 0.5018], ["Si", 0.3333, 0.3333, 0.5018], ["Si", 0.5, 0.6667, 0.5018], ["Si", 0.5, 0.1667, 0.5018], ["Si", 0.6667, 0.5, 0.5018], ["Si", 0.8333, 0.8333, 0.5018], ["Si", 0.6667, 1.0, 0.5018], ["Si", 0.8333, 0.3333, 0.5018], ["Si", 0.0, 0.6667, 0.5018], ["Si", 0.0, 0.1667, 0.5018], ["C", 0.1667, 0.6667, 0.4877], ["C", 0.3333, 0.0, 0.4877], ["C", 0.1667, 0.1667, 0.4877], ["C", 0.3333, 0.5, 0.4877], ["C", 0.5, 0.8333, 0.4877], ["C", 0.5, 0.3333, 0.4877], ["C", 0.6667, 0.6667, 0.4877], ["C", 0.8333, 0.0, 0.4877], ["C", 0.6667, 0.1667, 0.4877], ["C", 0.8333, 0.5, 0.4877], ["C", 0.0, 0.8333, 0.4877], ["C", 0.0, 0.3333, 0.4877], ["Si", 0.1667, 0.6667, 0.4453], ["Si", 0.3333, 0.0, 0.4453], ["Si", 0.1667, 0.1667, 0.4453], ["Si", 0.3333, 0.5, 0.4453], ["Si", 0.5, 0.8333, 0.4453], ["Si", 0.5, 0.3333, 0.4453], ["Si", 0.6667, 0.6667, 0.4453], ["Si", 0.8333, 0.0, 0.4453], ["Si", 0.6667, 0.1667, 0.4453], ["Si", 0.8333, 0.5, 0.4453], ["Si", 0.0, 0.8333, 0.4453], ["Si", 0.0, 0.3333, 0.4453], ["C", 1.0, 0.5, 0.4313], ["C", 0.1667, 0.8333, 0.4313], ["C", 0.0, 0.0, 0.4313], ["C", 0.1667, 0.3333, 0.4313], ["C", 0.3333, 0.6667, 0.4313], ["C", 0.3333, 0.1667, 0.4313], ["C", 0.5, 0.5, 0.4313], ["C", 0.6667, 0.8333, 0.4313], ["C", 0.5, 1.0, 0.4313], ["C", 0.6667, 0.3333, 0.4313], ["C", 0.8333, 0.6667, 0.4313], ["C", 0.8333, 0.1667, 0.4313], ["Si", 1.0, 0.5, 0.3888], ["Si", 0.1667, 0.8333, 0.3888], ["Si", 0.0, 0.0, 0.3888], ["Si", 0.1667, 0.3333, 0.3888], ["Si", 0.3333, 0.6667, 0.3888], ["Si", 0.3333, 0.1667, 0.3888], ["Si", 0.5, 0.5, 0.3888], ["Si", 0.6667, 0.8333, 0.3888], ["Si", 0.5, 1.0, 0.3888], ["Si", 0.6667, 0.3333, 0.3888], ["Si", 0.8333, 0.6667, 0.3888], ["Si", 0.8333, 0.1667, 0.3888], ["C", 0.1667, 0.6667, 0.3747], ["C", 0.3333, 0.0, 0.3747], ["C", 0.1667, 0.1667, 0.3747], ["C", 0.3333, 0.5, 0.3747], ["C", 0.5, 0.8333, 0.3747], ["C", 0.5, 0.3333, 0.3747], ["C", 0.6667, 0.6667, 0.3747], ["C", 0.8333, 0.0, 0.3747], ["C", 0.6667, 0.1667, 0.3747], ["C", 0.8333, 0.5, 0.3747], ["C", 0.0, 0.8333, 0.3747], ["C", 0.0, 0.3333, 0.3747], ["H", 0.1667, 0.6667, 0.3507], ["H", 0.3333, 0.0, 0.3507], ["H", 0.1667, 0.1667, 0.3507], ["H", 0.3333, 0.5, 0.3507], ["H", 0.5, 0.8333, 0.3507], ["H", 0.5, 0.3333, 0.3507], ["H", 0.6667, 0.6667, 0.3507], ["H", 0.8333, 0.0, 0.3507], ["H", 0.6667, 0.1667, 0.3507], ["H", 0.8333, 0.5, 0.3507], ["H", 0.0, 0.8333, 0.3507], ["H", 0.0, 0.3333, 0.3507], ["Si", 0.0015, 0.4987, 0.9989], ["Si", 0.1676, 0.832, 0.0002], ["Si", 0.9995, 0.998, 0.9987], ["Si", 0.1723, 0.3314, 0.0002], ["Si", 0.3322, 0.6643, 0.0038], ["Si", 0.3323, 0.1626, 0.0001], ["Si", 0.5016, 0.4988, 0.0006], ["Si", 0.664, 0.827, 0.9985], ["Si", 0.4984, 0.9952, 0.0007], ["Si", 0.6673, 0.328, 0.9983], ["Si", 0.8326, 0.6627, 0.9988], ["Si", 0.8331, 0.1633, 0.0005], ["C", 0.1646, 0.6652, 0.0152], ["C", 0.333, 0.9979, 0.014], ["C", 0.166, 0.1628, 0.014], ["C", 0.3345, 0.4975, 0.0151], ["C", 0.5012, 0.8311, 0.0146], ["C", 0.5008, 0.3303, 0.0131], ["C", 0.6673, 0.6642, 0.0139], ["C", 0.8321, 0.996, 0.0129], ["C", 0.6671, 0.1633, 0.0144], ["C", 0.8332, 0.496, 0.0127], ["C", 0.0004, 0.8321, 0.013], ["C", 0.0024, 0.3311, 0.0126], ["Si", 0.1654, 0.6665, 0.0569], ["Si", 0.333, 0.9997, 0.0565], ["Si", 0.1661, 0.1655, 0.0564], ["Si", 0.3335, 0.4991, 0.057], ["Si", 0.5011, 0.8334, 0.0567], ["Si", 0.5006, 0.3328, 0.056], ["Si", 0.6667, 0.6663, 0.0562], ["Si", 0.8328, 0.9988, 0.0559], ["Si", 0.6668, 0.1662, 0.0565], ["Si", 0.8331, 0.4991, 0.0557], ["Si", 0.0001, 0.8333, 0.0559], ["Si", 0.0004, 0.3331, 0.056], ["C", 0.1667, 0.5, 0.0705], ["C", 0.3333, 0.8333, 0.0705], ["C", 0.1667, 1.0, 0.0705], ["C", 0.3333, 0.3333, 0.0705], ["C", 0.5, 0.6667, 0.0705], ["C", 0.5, 0.1667, 0.0705], ["C", 0.6667, 0.5, 0.0705], ["C", 0.8333, 0.8333, 0.0705], ["C", 0.6667, 1.0, 0.0705], ["C", 0.8333, 0.3333, 0.0705], ["C", 0.0, 0.6667, 0.0705], ["C", 0.0, 0.1667, 0.0705], ["Si", 0.1667, 0.5, 0.113], ["Si", 0.3333, 0.8333, 0.113], ["Si", 0.1667, 1.0, 0.113], ["Si", 0.3333, 0.3333, 0.113], ["Si", 0.5, 0.6667, 0.113], ["Si", 0.5, 0.1667, 0.113], ["Si", 0.6667, 0.5, 0.113], ["Si", 0.8333, 0.8333, 0.113], ["Si", 0.6667, 1.0, 0.113], ["Si", 0.8333, 0.3333, 0.113], ["Si", 0.0, 0.6667, 0.113], ["Si", 0.0, 0.1667, 0.113], ["C", 0.1667, 0.6667, 0.1271], ["C", 0.3333, 0.0, 0.1271], ["C", 0.1667, 0.1667, 0.1271], ["C", 0.3333, 0.5, 0.1271], ["C", 0.5, 0.8333, 0.1271], ["C", 0.5, 0.3333, 0.1271], ["C", 0.6667, 0.6667, 0.1271], ["C", 0.8333, 0.0, 0.1271], ["C", 0.6667, 0.1667, 0.1271], ["C", 0.8333, 0.5, 0.1271], ["C", 0.0, 0.8333, 0.1271], ["C", 0.0, 0.3333, 0.1271], ["Si", 0.1667, 0.6667, 0.1695], ["Si", 0.3333, 0.0, 0.1695], ["Si", 0.1667, 0.1667, 0.1695], ["Si", 0.3333, 0.5, 0.1695], ["Si", 0.5, 0.8333, 0.1695], ["Si", 0.5, 0.3333, 0.1695], ["Si", 0.6667, 0.6667, 0.1695], ["Si", 0.8333, 0.0, 0.1695], ["Si", 0.6667, 0.1667, 0.1695], ["Si", 0.8333, 0.5, 0.1695], ["Si", 0.0, 0.8333, 0.1695], ["Si", 0.0, 0.3333, 0.1695], ["C", 1.0, 0.5, 0.1835], ["C", 0.1667, 0.8333, 0.1835], ["C", 0.0, 0.0, 0.1835], ["C", 0.1667, 0.3333, 0.1835], ["C", 0.3333, 0.6667, 0.1835], ["C", 0.3333, 0.1667, 0.1835], ["C", 0.5, 0.5, 0.1835], ["C", 0.6667, 0.8333, 0.1835], ["C", 0.5, 1.0, 0.1835], ["C", 0.6667, 0.3333, 0.1835], ["C", 0.8333, 0.6667, 0.1835], ["C", 0.8333, 0.1667, 0.1835], ["Si", 1.0, 0.5, 0.2259], ["Si", 0.1667, 0.8333, 0.2259], ["Si", 0.0, 0.0, 0.2259], ["Si", 0.1667, 0.3333, 0.2259], ["Si", 0.3333, 0.6667, 0.2259], ["Si", 0.3333, 0.1667, 0.2259], ["Si", 0.5, 0.5, 0.2259], ["Si", 0.6667, 0.8333, 0.2259], ["Si", 0.5, 1.0, 0.2259], ["Si", 0.6667, 0.3333, 0.2259], ["Si", 0.8333, 0.6667, 0.2259], ["Si", 0.8333, 0.1667, 0.2259], ["C", 0.1667, 0.6667, 0.2401], ["C", 0.3333, 0.0, 0.2401], ["C", 0.1667, 0.1667, 0.2401], ["C", 0.3333, 0.5, 0.2401], ["C", 0.5, 0.8333, 0.2401], ["C", 0.5, 0.3333, 0.2401], ["C", 0.6667, 0.6667, 0.2401], ["C", 0.8333, 0.0, 0.2401], ["C", 0.6667, 0.1667, 0.2401], ["C", 0.8333, 0.5, 0.2401], ["C", 0.0, 0.8333, 0.2401], ["C", 0.0, 0.3333, 0.2401], ["H", 0.1667, 0.6667, 0.2641], ["H", 0.3333, 0.0, 0.2641], ["H", 0.1667, 0.1667, 0.2641], ["H", 0.3333, 0.5, 0.2641], ["H", 0.5, 0.8333, 0.2641], ["H", 0.5, 0.3333, 0.2641], ["H", 0.6667, 0.6667, 0.2641], ["H", 0.8333, 0.0, 0.2641], ["H", 0.6667, 0.1667, 0.2641], ["H", 0.8333, 0.5, 0.2641], ["H", 0.0, 0.8333, 0.2641], ["H", 0.0, 0.3333, 0.2641], ["O", 0.8087, 0.481, 0.8941], ["O", 0.3414, 0.1153, 0.8085], ["O", 0.3238, 0.8375, 0.8225], ["Lu", 0.7014, 0.9973, 0.8085], ["Al", 0.9278, 0.6603, 0.8828], ["Lu", 0.119, 0.0034, 0.7967], ["O", 0.7199, 0.6702, 0.7381], ["O", 0.5294, 0.4275, 0.8648], ["Al", 0.0246, 0.5241, 0.7497], ["O", 0.0265, 0.5127, 0.6536], ["O", 0.1008, 0.6157, 0.7839], ["O", 0.9885, 0.2968, 0.8908], ["Al", 0.9143, 0.7575, 0.7336], ["Al", 0.2871, 0.4539, 0.8388], ["O", 0.9894, 0.9865, 0.8345], ["O", 0.321, 0.6633, 0.9674], ["O", 0.8334, 0.3193, 0.7111], ["Lu", 0.65, 0.1795, 0.6803], ["O", 0.8206, 0.4406, 0.8194], ["O", 0.3248, 0.1636, 0.9628], ["O", 0.3624, 0.9737, 0.8868], ["O", 0.6343, 0.2429, 0.8656], ["O", 0.4963, 0.507, 0.6517], ["O", 0.2608, 0.6887, 0.9144], ["Al", 0.4981, 0.8445, 0.6741], ["O", 0.2761, 0.1224, 0.715], ["O", 0.464, 0.2744, 0.9125], ["Al", 0.6576, 0.1447, 0.9488], ["Al", 0.8246, 0.9977, 0.6782], ["Al", 0.8697, 0.8041, 0.8314], ["O", 0.6698, 0.3373, 0.6514], ["O", 0.9799, 0.9956, 0.6516], ["O", 0.5539, 0.1623, 0.7243], ["Lu", 0.0119, 0.2067, 0.9329], ["O", 0.1923, 0.3261, 0.963], ["O", 0.826, 0.1629, 0.9625], ["Al", 0.3477, 0.3112, 0.8873], ["Lu", 0.1714, 0.7161, 0.682], ["Al", 0.9765, 0.8402, 0.6705], ["O", 0.3723, 0.8886, 0.7026], ["O", 0.4877, 0.4921, 0.9636], ["O", 0.9944, 0.0019, 0.961], ["Lu", 0.2645, 0.751, 0.8686], ["Lu", 0.5417, 0.9115, 0.7397], ["Al", 0.0266, 0.2881, 0.7963], ["O", 0.1814, 0.1574, 0.9065], ["O", 0.0227, 0.9223, 0.7536], ["O", 0.3646, 0.9478, 0.7606], ["O", 0.0242, 0.5129, 0.9624], ["O", 0.8105, 0.7073, 0.8647], ["O", 0.4674, 0.6962, 0.7037], ["O", 0.9396, 0.1433, 0.7087], ["O", 0.5135, 0.9949, 0.6506], ["Lu", 0.3579, 0.3136, 0.68], ["Lu", 0.6463, 0.6504, 0.6871], ["O", 0.0293, 0.8059, 0.9073], ["O", 0.658, 0.8383, 0.6526], ["Lu", 0.8823, 0.364, 0.8594], ["O", 0.1456, 0.4415, 0.8178], ["O", 0.8983, 0.5785, 0.7442], ["O", 0.147, 0.5599, 0.7183], ["O", 0.5527, 0.4355, 0.7049], ["Lu", 0.5714, 0.3044, 0.8173], ["Lu", 0.0249, 0.1436, 0.8661], ["O", 0.4405, 0.5375, 0.8162], ["Al", 0.8508, 0.2014, 0.7362], ["Lu", 0.1063, 0.1362, 0.7343], ["Lu", 0.4461, 0.6484, 0.9325], ["Al", 0.4013, 0.9931, 0.7993], ["O", 0.3403, 0.1588, 0.6504], ["O", 0.9026, 0.197, 0.8272], ["O", 0.3531, 0.6149, 0.8606], ["O", 0.2245, 0.3653, 0.7102], ["Lu", 0.2348, 0.994, 0.924], ["Lu", 0.3138, 0.6588, 0.7965], ["Lu", 0.8418, 0.8206, 0.9337], ["O", 0.8294, 0.6847, 0.652], ["O", 0.245, 0.2909, 0.8548], ["O", 0.8403, 0.1613, 0.654], ["Al", 0.1751, 0.6679, 0.9484], ["O", 0.176, 0.3287, 0.6516], ["O", 0.5035, 0.9999, 0.9641], ["O", 0.0345, 0.6226, 0.8553], ["O", 0.0992, 0.1853, 0.7813], ["O", 0.1788, 0.8281, 0.9626], ["O", 0.9726, 0.7622, 0.8083], ["O", 0.623, 0.9626, 0.8607], ["O", 0.6569, 0.8127, 0.9615], ["Al", 0.9803, 0.6056, 0.8126], ["O", 0.5314, 0.8185, 0.7826], ["O", 0.8776, 0.0117, 0.9034], ["O", 0.7071, 0.7794, 0.8173], ["O", 0.3417, 0.705, 0.6523], ["O", 0.3646, 0.5658, 0.7587], ["Al", 0.5458, 0.0633, 0.8778], ["O", 0.8316, 0.6679, 0.9628], ["Lu", 0.0351, 0.351, 0.6821], ["Al", 0.6221, 0.3711, 0.89], ["Al", 0.3618, 0.3302, 0.9442], ["O", 0.5848, 0.1107, 0.8079], ["O", 0.6227, 0.7649, 0.9016], ["Al", 0.3123, 0.5474, 0.722], ["Lu", 0.5782, 0.6523, 0.8562], ["O", 0.5886, 0.4212, 0.7786], ["O", 0.0295, 0.7757, 0.7023], ["O", 0.7479, 0.0621, 0.7606], ["O", 0.6656, 0.3035, 0.962], ["O", 0.1332, 0.8416, 0.6498], ["O", 0.3546, 0.4397, 0.9132], ["Al", 0.6967, 0.952, 0.8958], ["Al", 0.3667, 0.0312, 0.7249], ["O", 0.6605, 0.9798, 0.6969], ["Lu", 0.674, 0.4062, 0.7368], ["Lu", 0.5795, 0.6218, 0.7764], ["O", 0.9728, 0.341, 0.7622], ["O", 0.6477, 0.0773, 0.9118], ["O", 0.8521, 0.8613, 0.6965]]}, "definitions": "The barrier for holes is the channel's valence edge less the insulator's, and that for electrons is the insulator's conduction edge less the channel's. By our own rule, the glass's valence edge passes over one filled level for every 20 anions, which in oxides usually puts it 0.2 to 0.7 eV under the highest, and with nitrogen can put it further. Its conduction edge passes over up to as many empty levels that are spread over fewer than ten atoms.", "run_times": ["r²SCAN and HSE06 on the channel's crystal (8 atoms): 8 s on 16 vCPUs (Intel Xeon).", "melt, quench and vibrations of the glass with PET-MAD, 6 runs (110 atoms): 2,992 to 3,443 s each on 4 vCPUs (AMD EPYC).", "r²SCAN relaxation of the glass in the DFT code, 6 runs (110 atoms): 153 to 963 s each on 16 vCPUs (AMD EPYC, Intel Xeon).", "levels of the glass in the DFT code, once with HSE06 and twice with dielectric-dependent PBE0, 6 runs (110 atoms): 305 to 1,086 s each on 16 vCPUs (AMD EPYC, Intel Xeon).", "melt and quench of the insulator on the channel with PET-MAD, 10 runs (285 atoms): 688 to 1,460 s each on 16 vCPUs (AMD EPYC, Intel Xeon).", "r²SCAN relaxation of the stack in the DFT code, 10 runs (381 atoms): 177 to 743 s each on 16 vCPUs (AMD EPYC, Intel Xeon)."]}